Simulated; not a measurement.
{"formula": "Cs3RbK4Cl8", "space_group": "R-3m", "property": "spin–orbit splittings at the band edges", "method": {"name": "r²SCAN with spin–orbit coupling", "program": "dft", "known_error": "In our tests on 11 semiconductors with no atom heavier than tellurium, r²SCAN's split-off energies were typically 5% under the measured ones (in Carrier and Wei, arXiv:cond-mat/0403409), while its gaps are usually too narrow, and its spin splittings have had only one test against measurement (Sakano et al., arXiv:1205.3005)."}, "notes": ["The bands, and so the gap, were made self-consistent with spin–orbit coupling, with no atom moved.", "The crystal has an inversion, which with time reversal keeps every level twofold, so no band's spins are split.", "The remaining notes are on the crystal's structure and ground state.", "The gap of a halide in r²SCAN+rVV10 is typically 25 to 35% too narrow, by our tests."], "caution": "Some of these results are doubtful; see the notes after them.", "structure": {"cell": {"a": 9.173, "c": 22.935}, "sites": [["Cs", "9d", 0.5, 0, 0.5], ["Rb", "3b", 0, 0, 0.5], ["K", "3a", 0, 0, 0], ["K", "9e", 0.5, 0, 0], ["Cl", "6c", 0, 0, 0.2602], ["Cl", "18h", 0.163, 0.837, 0.5913]], "relaxed_in": "r²SCAN+rVV10", "starting_structure": "a calculated one from the Alexandria database"}, "values": {"r²SCAN_gap_without_the_coupling_eV": 5.63, "r²SCAN_gap_with_the_coupling_eV": 5.59, "valence_top_at": "Γ", "conduction_bottom_at": "Γ", "valence_spin_splitting_meV": 0, "valence_spin_splitting_coefficient_α_eV_Å": 0, "conduction_spin_splitting_meV": 0, "conduction_spin_splitting_coefficient_α_eV_Å": 0}, "ground_state": {"method": "r²SCAN+rVV10", "program": "dft", "energy_above_hull_meV_per_atom": 28, "magnetic_order": "none"}, "notes_on_the_results": {"notes": ["Without the coupling, the valence edge at Γ has three levels within 40 meV. With it, the second pair of levels there lies 32 meV lower than the first, and the third 101 meV lower. The closest fit to one threefold level has a split-off energy of 79 meV. That doesn't count as a value, since without the coupling another level lies only 79 meV beyond them, and may be among those pairs.", "Without the coupling, the conduction edge isn't a threefold level that lies clear of the other bands, so it gets no split-off energy."]}, "run_times": {"this_property": ["r²SCAN single point, 2 runs (16 atoms): 14 s (16 k-points) and 28 s (4×4×4 k-mesh) on 4 vCPUs (Intel Xeon).", "r²SCAN single point with band energies (16 atoms, 16 k-points, bands at 30 k-points): 11 s on 16 vCPUs (Intel Xeon).", "r²SCAN single point with band energies (16 atoms, 16 k-points, bands at 21 k-points): 26 s on 4 vCPUs (Intel Xeon).", "r²SCAN+SOC single point with band energies (16 atoms, 16 k-points, with a search for the band edges over many further k-points): 18 s on 16 vCPUs (Intel Xeon).", "Together these used 12 vCPU-minutes."]}}